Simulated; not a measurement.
{"subject": "A step of wet etching: the Si–N bond of Si(CH₃)₃–NHSiH₃, attacked in water by HF with HCl, with 3 further water molecules", "context": "The cluster is a free molecule that stands for one site of SiCN, with no lattice to hold it. The etchant is met in HF–HCl cleans. Clusters and etchants are crossed systematically, so this needn't be a workable etch, and one step's rate isn't a film's etch rate.", "cluster_smiles": "C[Si:1](C)(C)[NH:2][SiH3]", "etchant_smiles": "[FH:3].Cl", "numbered_atoms": "1 is the centre, 2 leaves it, and 3 or an atom like it attacks. Protons on N, O, S and halogens are free to move, so the names are of the starting forms.", "total_charge": 0, "method": {"search": "A learned potential (OrbMol-v2), with a correction for the solvent that we fitted to DFT, searched at random for the complexes, intermediates and saddles, with protons passing directly or by way of the other molecules. It kept only paths on which the named etchant breaks the named bond, though a water may bind the centre too, and which leave the cluster's other bonds whole. So an attack by another of the molecules, on another bond or on a capping group may be faster. Most of that search ran on a quicker network that we taught to copy the potential, which then refined the lowest. All structures are closed shells, so no path by way of radicals, or of the solid's own electrons and holes, was searched.", "structures_and_vibrations": "B3LYP-D4 in PySCF, in a C-PCM continuum of water with SMD's radii (but at least 2 Å for metals), then converged the lowest candidates, followed each saddle downhill to both its ends by relaxations in short steps, and gave the vibrations, by differences of its forces. Its basis is def2-SVP on H to F, and def2-TZVP on heavier atoms without the main groups' f functions, with diffuse functions on N, chalcogens and halogens. Every structure, vibration and energy here is from DFT or beyond. ", "energies": "Final energies are single points by PySCF, in the def2-TZVPD basis with density fitting, in SMD's continuum of water at 25 °C, with SMD18's radii for Br and I and at least 2 Å for each metal. Elements past Kr have def2's scalar-relativistic core potentials, and there is no other relativity, no spin–orbit coupling and no counterpoise correction. The second continuum is C-PCM, with 1.2 times the van der Waals radii (1.32 Å for H, and at least 2.4 Å for metals) and no surface tensions. The values in a vacuum are on the same structures. There most ions with two or more negative charges don't bind their last electrons, which only the basis holds in. CCSD(T) is a composite estimate of its basis limit in a vacuum, with ωB97M-V's solvation energy added: Hartree–Fock in quadruple zeta, MP2's correlation extrapolated from triple and quadruple zeta (both by PySCF), and Psi4's DLPNO-CCSD(T) less its local MP2 in triple zeta, with its normal cut-offs, but for a tight one on pairs and looser ones on triples. The bases are jun-cc-pV(n+d)Z for H, B to F and Al to Cl, cc-pwCVnZ for the d block, and aug-cc-pwCVnZ less its highest diffuse shell for the heavier p block, with core potentials from Cu on. The d block's outer cores and the heavier p block's d shells are correlated, and other cores are frozen. On 14 small reactions of ours, the local approximation was 0.014 eV (0.6% of their mean size) from canonical CCSD(T) on average, and at most 0.04 eV (3%), and bound every complex a little too weakly.", "charges_and_bond_orders": "Charges, Wiberg's bond orders (both in intrinsic atomic orbitals) and frontier levels are ωB97M-V's in SMD. Atoms are numbered by their lines in that point's own structure, and angles are in degrees.", "free_energies": "A free energy adds to each method's energy the zero-point and thermal terms of a rigid rotor and harmonic oscillator, with Grimme's free-rotor entropy for soft modes, at 1 mol/L. Each state is the lowest arrangement that was found for it, with no symmetry number or entropy of conformers, so values are for one bond. Changes of conformer and of hydrogen bonds, the moves of protons away from an intermediate's centre or within the reactants' and products' complexes, and a metal's uptake of water are all taken to be fast.", "barriers_and_rates": "The barrier is the largest rise in free energy along the path, from the separate reactants, their complex, or any intermediate that is reached before that rise's top. B3LYP-D4, with estimated thermal terms, judges which minima off the path are so reached. But where such a minimum seemed deep enough to raise the barrier, and its way in lay within about 30 kJ/mol of that top, ωB97M-V at 25 °C settles it for all methods. Every method's barrier is along the path that is lowest by ωB97M-V, which needn't be its own lowest. Rates are Eyring's, with no tunnelling or recrossing. The continuum is that of pure water at 25 °C at every temperature, which is a rough stand-in for a hot or concentrated bath, and its own entropy is counted in the energy. Bringing molecules together costs a gas's entropy here, so a barrier from the separate reactants probably grows too fast with temperature, by roughly 15 kJ/mol in 100 K, and these rates give no reliable activation energy."}, "known_errors": "These calculations missed their check against measurements, in every method. On 31 measured rates of molecules in water, ωB97M-V's barriers are 13 kJ/mol (17%) off on average, which is over a hundredfold in rate. It orders 49 of 53 clearly different pairs of molecules' rates rightly, but its differences are about as far off as the measured ones are large. Against 19 etch rates of Si, Ge and their compounds, each taken as one site's barrier, it's 27 kJ/mol (30%) off, and orders only 16 of 21 clear pairs rightly, so it doesn't predict selectivities. Its 22 activation energies are 30 kJ/mol (51%) too low on average. No molecule tested an oxidation, fluoride's attack on Si, or any bond of Si or Ge but Si–O, and nothing tested HfO₂, ZrO₂, a low-k film or any III–V compound but AlN. For Si–N bonds, ωB97M-V's barriers are 38 kJ/mol (40%) too low on average against six etch rates of silicon nitride, and they wrongly make it faster than silica in dilute HF. In our own tests, three new searches in place of the one, with an earlier and less thorough way of following them up, moved 102 barriers by 4 kJ/mol (6%) on average, 13 of them by over 10, and by at most 26. Converging and vibrating the structures again in a triple-zeta basis on every atom moved 21 smaller cases' barriers by 1.2 kJ/mol (1.4%) on average, and by at most 4. The forces leave out the grid's response. Adding it, on a finer grid, moved 34 structures' free energies by 0.3 kJ/mol on average (0.4% of a typical barrier), and by at most 3.", "separate_reactants": {"about": "The zero of every level is the cluster alone at 1 mol/L, and the etchant together with its waters at 1 mol/L, each in the continuum. That leaves out the coming together of Cl⁻, H₃O⁺ and HF from a dilute bath, whose free energy is +45 kJ/mol by ωB97M-V at 1 mol/L, from three waters round each.", "cluster": {"centre": "Si2", "centre's_charge": 1.53, "centre's_neighbours": [{"atoms": "Si2–N5", "group": "NH(Si), which leaves", "length_ang": 1.749, "bond_order": 0.78, "charge": -1.18, "hydrogen_bonds_accepted": 0}, {"atoms": "Si2–C1", "group": "CH₃", "length_ang": 1.871, "bond_order": 0.82, "charge": -0.91, "angle_from_the_leaving_atom": 110}, {"atoms": "Si2–C3", "group": "CH₃", "length_ang": 1.872, "bond_order": 0.82, "charge": -0.91, "angle_from_the_leaving_atom": 110}, {"atoms": "Si2–C4", "group": "CH₃", "length_ang": 1.87, "bond_order": 0.84, "charge": -0.91, "angle_from_the_leaving_atom": 107}], "highest_filled_eV": -9.234, "lowest_empty_eV": 1.017}, "etchant_with_its_waters": {"molecules": "Cl⁻ + HF + H₃O⁺ + 2 H₂O", "highest_filled_eV": -9.801, "imaginary_modes_counted_as_real_per_cm": ["38i"]}}, "mechanism": "direct: no adduct of the new group was found to lie on the path", "lowest_path_found": [{"point": "the reactants' complex", "molecules": "Si₂C₃H₁₄N⁺ + HF + Cl⁻ + 3 H₂O", "free_energy_at_25_C_kJ_per_mol": {"ωB97M-V": -17.2, "PBE0-D3(BJ)": -18.3, "r²SCAN-D4": -12.8, "LC-ωPBE-D3(BJ)": -18.7, "ωB97M-V in C-PCM": -17.5}, "energy_without_thermal_terms_by_ωB97M-V_kJ_per_mol": -80.9, "centre": "Si2", "centre's_charge": 1.51, "centre's_neighbours": [{"atoms": "Si2–N5", "group": "NH₂(Si), which leaves", "length_ang": 1.858, "bond_order": 0.6, "charge": -0.95, "hydrogen_bonds_accepted": 0}, {"atoms": "Si2–C1", "group": "CH₃", "length_ang": 1.855, "bond_order": 0.88, "charge": -0.9, "angle_from_the_leaving_atom": 106}, {"atoms": "Si2–C3", "group": "CH₃", "length_ang": 1.855, "bond_order": 0.88, "charge": -0.9, "angle_from_the_leaving_atom": 105}, {"atoms": "Si2–C4", "group": "CH₃", "length_ang": 1.854, "bond_order": 0.88, "charge": -0.89, "angle_from_the_leaving_atom": 104}]}, {"point": "saddle 1", "what": "Between the two ends of its descents, Si2–F7 forms, Si2–N5 breaks, H25 moves from F7 to O9 and H28 moves from O9 to O11.", "unstable_mode_per_cm": "216i", "that_mode_mostly_changes": ["F7–H25", "Si2–F7", "O9–H25"], "free_energy_at_25_C_kJ_per_mol": {"ωB97M-V": 17.2, "PBE0-D3(BJ)": 26.8, "r²SCAN-D4": 25.9, "LC-ωPBE-D3(BJ)": 21.3, "ωB97M-V in C-PCM": 21.1}, "energy_without_thermal_terms_by_ωB97M-V_kJ_per_mol": -50.2, "centre": "Si2", "centre's_charge": 1.49, "centre's_neighbours": [{"atoms": "Si2–N5", "group": "NH₂(Si), which leaves", "length_ang": 1.996, "bond_order": 0.46, "charge": -0.94, "hydrogen_bonds_accepted": 0}, {"atoms": "Si2–C1", "group": "CH₃", "length_ang": 1.874, "bond_order": 0.86, "charge": -0.88, "angle_from_the_leaving_atom": 94}, {"atoms": "Si2–C3", "group": "CH₃", "length_ang": 1.869, "bond_order": 0.87, "charge": -0.88, "angle_from_the_leaving_atom": 93}, {"atoms": "Si2–C4", "group": "CH₃", "length_ang": 1.872, "bond_order": 0.87, "charge": -0.88, "angle_from_the_leaving_atom": 95}, {"atoms": "Si2–F7", "group": "F", "length_ang": 2.145, "bond_order": 0.22, "charge": -0.6, "hydrogen_bonds_accepted": 1, "angle_from_the_leaving_atom": 178}], "other_changing_bonds": [{"atoms": "F7–H25", "length_ang": 1.219, "bond_order": 0.34}, {"atoms": "O9–H25", "length_ang": 1.137, "bond_order": 0.49}, {"atoms": "O9–H28", "length_ang": 1.033, "bond_order": 0.64}, {"atoms": "O11–H28", "length_ang": 1.519, "bond_order": 0.2}]}, {"point": "the products' complex", "molecules": "SiC₃H₉F + SiH₆N⁺ + Cl⁻ + 3 H₂O", "free_energy_at_25_C_kJ_per_mol": {"ωB97M-V": -65.6, "PBE0-D3(BJ)": -57.2, "r²SCAN-D4": -57.1, "LC-ωPBE-D3(BJ)": -57.5, "ωB97M-V in C-PCM": -69.8}, "energy_without_thermal_terms_by_ωB97M-V_kJ_per_mol": -132.0, "centre": "Si2", "centre's_charge": 1.64, "centre's_neighbours": [{"atoms": "Si2–N5", "group": "NH₃(Si), which leaves", "length_ang": 3.999, "bond_order": 0, "charge": -0.8, "hydrogen_bonds_accepted": 0}, {"atoms": "Si2–C1", "group": "CH₃", "length_ang": 1.854, "bond_order": 0.85, "charge": -0.92}, {"atoms": "Si2–C3", "group": "CH₃", "length_ang": 1.854, "bond_order": 0.85, "charge": -0.92}, {"atoms": "Si2–C4", "group": "CH₃", "length_ang": 1.855, "bond_order": 0.85, "charge": -0.92}, {"atoms": "Si2–F7", "group": "F", "length_ang": 1.673, "bond_order": 0.57, "charge": -0.57, "hydrogen_bonds_accepted": 2}]}], "barrier": {"at_25_C_kJ_per_mol": {"ωB97M-V": 34.3, "PBE0-D3(BJ)": 45.1, "r²SCAN-D4": 38.7, "LC-ωPBE-D3(BJ)": 40.0, "ωB97M-V in C-PCM": 38.6}, "range_over_the_methods_kJ_per_mol": 10.8, "that_range_as_percent_of_ωB97M-V's_barrier": 31, "by_ωB97M-V_it_runs": "from the reactants' complex to saddle 1", "its_parts_by_ωB97M-V_kJ_per_mol": {"energy_in_a_vacuum": 78.0, "the_continuum": -47.3, "zero_point_energy": 1.4, "thermal_enthalpy": -2.4, "minus_T_times_entropy": 4.7}, "the_same_rise_by_the_structures'_B3LYP-D4_kJ_per_mol": 52.8}, "rates": [{"celsius": 25, "barrier_by_ωB97M-V_kJ_per_mol": 34.3, "log10_of_the_rate_per_second_with_1_mol_per_L_of_etchant_with_its_parts_together": {"ωB97M-V": 6.8, "PBE0-D3(BJ)": 4.9, "r²SCAN-D4": 6.0, "LC-ωPBE-D3(BJ)": 5.8, "ωB97M-V in C-PCM": 6.0}}, {"celsius": 80, "barrier_by_ωB97M-V_kJ_per_mol": 35.3, "log10_of_the_rate_per_second_with_1_mol_per_L_of_etchant_with_its_parts_together": {"ωB97M-V": 7.7, "PBE0-D3(BJ)": 6.1, "r²SCAN-D4": 7.0, "LC-ωPBE-D3(BJ)": 6.8, "ωB97M-V in C-PCM": 7.0}}], "net_reaction": {"about": "That bond's reaction with the neutral reagent, between separate molecules in the continuum with no explicit water, each at 1 mol/L but for water, which is pure. Against eight measured equilibria, ωB97M-V's net reactions are 28 kJ/mol (109%) too favourable for the four in which HF replaces a borate's OH, and 6 (47%) off on average for the rest. Against the NBS tables (Wagman et al., J. Phys. Chem. Ref. Data 11, Suppl. 2, 1982), ωB97M-V in SMD hydrates a lone HF 14 kJ/mol (43%) too weakly, and a water 4 kJ/mol (16%) too strongly, which by itself makes the side with HF too high.", "smiles": "C[Si](C)(C)N[SiH3] + F >> C[Si](C)(C)F + N[SiH3]", "free_energy_at_25_C_kJ_per_mol": {"ωB97M-V": -83.9, "PBE0-D3(BJ)": -78.3, "r²SCAN-D4": -87.9, "LC-ωPBE-D3(BJ)": -78.2, "CCSD(T)": -80.8, "ωB97M-V in C-PCM": -85.0}, "energy_without_thermal_terms_by_ωB97M-V_kJ_per_mol": -78.6}, "other_saddles_or_held_points": {"about": "These are the structures' own B3LYP-D4 energies, with no thermal terms, above the reactants' complex. None is on the paths above.", "list": [{"between": ["the products' complex", "an adduct"], "is_a_saddle": true, "energy_kJ_per_mol": 39.5, "changing_bonds_ang": ["Si–N 2.40"]}]}, "starts_in_the_search": 11528, "series": ["Si–NHSiH₃, with NH₂ or CH₃ on the centre, in which what changes is the number of CH₃ groups on the centre", "Si(CH₃)₃–NHSiH₃ with each etchant"], "structures_ang": {"the separate cluster": ["C 1.220 1.126 -1.463", "Si 0.318 -0.114 -0.391", "C 1.239 -1.742 -0.429", "C -1.441 -0.344 -0.982", "N 0.229 0.483 1.251", "Si -1.137 0.736 2.265", "H 2.236 1.312 -1.075", "H 1.318 0.758 -2.498", "H 0.686 2.090 -1.490", "H 1.328 -2.123 -1.461", "H 2.259 -1.625 -0.025", "H 0.721 -2.505 0.175", "H -1.993 -1.062 -0.353", "H -1.440 -0.737 -2.013", "H -1.998 0.608 -0.987", "H 1.128 0.674 1.697", "H -2.109 1.698 1.678", "H -1.903 -0.513 2.536", "H -0.661 1.278 3.564"], "the reactants' complex": ["C -2.391 0.527 2.014", "Si -1.093 -0.654 1.416", "C -0.213 -1.544 2.784", "C -1.686 -1.783 0.071", "N 0.205 0.395 0.598", "Si 0.966 1.801 1.456", "F 2.255 -1.269 -0.242", "Cl -1.004 1.861 -1.936", "O 2.086 2.058 -2.521", "O 2.229 -0.632 -2.513", "O -0.335 -0.916 -3.259", "H -2.780 1.145 1.189", "H -3.233 -0.045 2.438", "H -2.009 1.196 2.802", "H 0.177 -0.845 3.541", "H 0.625 -2.142 2.394", "H -0.917 -2.229 3.286", "H -2.154 -1.216 -0.748", "H -2.436 -2.482 0.478", "H -0.855 -2.376 -0.344", "H -0.209 0.784 -0.289", "H 2.053 2.289 0.586", "H -0.091 2.811 1.641", "H 1.479 1.295 2.744", "H 0.969 -0.248 0.280", "H 2.511 2.460 -1.747", "H 1.119 2.113 -2.333", "H 2.260 -0.990 -1.298", "H 1.307 -0.820 -2.847", "H 2.284 0.365 -2.519", "H -0.648 -0.049 -2.905", "H -0.474 -0.860 -4.217"], "saddle 1": ["C -1.215 0.800 -0.217", "Si 0.047 0.158 1.010", "C 1.680 -0.518 0.403", "C -0.109 0.539 2.836", "N -0.777 -1.656 1.122", "Si -2.518 -1.851 1.533", "F 0.882 2.132 0.918", "Cl -0.551 -3.092 -1.728", "O 1.717 2.873 -1.156", "O -0.074 -0.473 -3.319", "O 2.159 0.919 -2.737", "H -0.797 1.589 -0.856", "H -1.590 -0.002 -0.869", "H -2.077 1.230 0.321", "H 1.544 -1.035 -0.559", "H 2.060 -1.259 1.126", "H 2.443 0.262 0.278", "H -0.295 -0.362 3.441", "H 0.815 1.011 3.201", "H -0.936 1.245 3.016", "H -0.207 -2.196 1.785", "H -2.834 -0.928 2.641", "H -2.744 -3.255 1.941", "H -3.294 -1.520 0.324", "H 1.300 2.515 -0.161", "H -0.625 -2.125 0.197", "H 1.063 3.454 -1.580", "H 1.870 2.072 -1.791", "H -0.218 -1.301 -2.793", "H -0.837 0.086 -3.105", "H 2.778 0.310 -2.304", "H 1.342 0.377 -2.918"], "the products' complex": ["C -2.634 0.249 -0.215", "Si -1.610 -1.292 -0.093", "C -2.449 -2.789 -0.794", "C -0.909 -1.569 1.602", "N 2.119 0.119 0.224", "Si 3.288 -0.758 1.301", "F -0.279 -1.024 -1.070", "Cl 3.449 1.551 -2.218", "O 0.322 1.413 -2.537", "O -0.474 3.264 -0.689", "O 0.604 2.071 1.509", "H -2.083 1.121 0.170", "H -3.554 0.134 0.381", "H -2.926 0.452 -1.259", "H -2.778 -2.612 -1.831", "H -1.778 -3.663 -0.783", "H -3.339 -3.034 -0.190", "H -0.372 -0.677 1.961", "H -0.211 -2.423 1.608", "H -1.722 -1.788 2.314", "H 1.420 -0.502 -0.211", "H 4.218 0.272 1.801", "H 2.490 -1.370 2.379", "H 3.960 -1.764 0.457", "H 1.569 0.863 0.738", "H 2.606 0.608 -0.576", "H 0.098 0.552 -2.143", "H 1.308 1.455 -2.499", "H -0.229 2.607 -1.390", "H -1.443 3.249 -0.659", "H 1.154 2.727 1.961", "H 0.187 2.558 0.750"]}, "run_times": ["search by a learned potential (OrbMol-v2) plus a model of solvation (32 atoms): 989 s on 32 vCPUs (AMD EPYC).", "convergence of saddles, with the descents to their ends, by B3LYP-D4 in C-PCM water, in PySCF, 7 runs (32 atoms): 512 to 2,140 s each on 8 vCPUs (AMD EPYC).", "relaxation of the lowest candidates by B3LYP-D4 in C-PCM water, in PySCF, 2 runs (32 atoms): 528 to 540 s each on 8 vCPUs (AMD EPYC).", "vibrations by B3LYP-D4 in C-PCM water, in PySCF, 4 runs (32 atoms): 667 to 1,092 s each on 32 vCPUs (AMD EPYC, Intel Xeon).", "def2-TZVPD single points in PySCF, in four functionals in SMD water, and in ωB97M-V also in C-PCM and a vacuum, 5 runs (32 atoms): 531 to 776 s each on 8 vCPUs (AMD EPYC, Intel Xeon).", "search by a learned potential (OrbMol-v2) plus a model of solvation, 3 runs (13 to 19 atoms): 19 to 255 s each on 16 vCPUs (AMD EPYC, Intel Xeon).", "relaxation of the lowest candidates by B3LYP-D4 in C-PCM water, in PySCF, 5 runs (2 to 19 atoms): 12 to 258 s each on 4 vCPUs (AMD EPYC).", "vibrations by B3LYP-D4 in C-PCM water, in PySCF (19 atoms): 231 s on 16 vCPUs (AMD EPYC).", "vibrations by B3LYP-D4 in C-PCM water, in PySCF, 4 runs (2 to 14 atoms): 7 to 202 s each on 4 vCPUs (AMD EPYC).", "search by a learned potential (OrbMol-v2) plus a model of solvation, 2 runs (2 to 7 atoms): 11 to 22 s each on 4 vCPUs (AMD EPYC).", "def2-TZVPD single points in PySCF, in four functionals in SMD water, and in ωB97M-V also in C-PCM and a vacuum, 5 runs (2 to 19 atoms): 11 to 249 s each on 4 vCPUs (AMD EPYC)."]}